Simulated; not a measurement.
{"formula": "FeOTe", "space_group": "Pmma", "property": "altermagnetism and spin splitting", "method": {"name": "r²SCAN+rVV10", "program": "dft", "known_error": "Its classing of a given order agreed with a second analysis for all 137 antiferromagnets in our tests, so it is as sure as the calculated order and structure."}, "notes": ["These values belong to the calculated collinear order, which may well not be the real one, and another order would have others.", "In the calculated order, spins are opposed in all of the Fe–Fe pairs at 2.94 Å and in none at 2.97 Å. The real crystal's pattern can be another.", "The values leave out spin–orbit coupling.", "The remaining notes are on the crystal's structure and ground state.", "Without a U, r²SCAN+rVV10 can turn an insulating oxide or halide with moments into a metal.", "r²SCAN+rVV10 can give a metal moments that are too large, or that the real one lacks, and can choose the wrong order."], "caution": "The crystal's structure or ground state is in some doubt; see the notes after the results.", "values": {"is_altermagnet": false, "largest_spin_moment_within_a_sphere_μB": 3.41}, "structure": {"cell": {"a": 4.439, "b": 5.799, "c": 3.898}, "sites": [["Fe", "2e", 0.25, 0, 0.2469], ["O", "2e", 0.25, 0, 0.7474], ["Te", "2f", 0.25, 0.5, 0.2504]], "relaxed_in": "r²SCAN+rVV10", "starting_structure": "a calculated one, made by putting other elements into a structure from the Materials Project or the Crystallography Open Database and relaxing it with the learned potential PET-OMat"}, "ground_state": {"method": "r²SCAN+rVV10", "program": "dft", "energy_above_hull_meV_per_atom": 217, "magnetic_order": "antiferromagnetic", "kind_of_order_is_decided_in_this_method": false}, "notes_on_the_results": {"notes": ["It isn't an altermagnet, since a translation takes one spin's atoms to the other's, which makes the two spins' bands the same at every k-point. None of the orders that were searched is one.", "The remaining notes are on the crystal's structure and ground state.", "The crystal's structure is within 0.1 Å of space group Cmmm.", "The crystal's relaxation began in space group P4/nmm with 6 atoms in the primitive cell, and didn't keep that symmetry.", "Another structure of this formula, one from Alexandria in space group Pm, lies 73 meV per atom below the crystal.", "Against the structure on which the magnetic orders were first compared, the lowest one's relaxation strains the crystal by up to 7.1%.", "The magnetic order is in doubt, since the runs that ranked the orders may have filled the orbitals differently."]}}